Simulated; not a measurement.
{"material": "Pt₃Sn(111) on O-ended PdCoO₂(0001) (delafossite structure)", "family": "metal films on metallic oxides", "design": {"metal": "Pt3Sn(111)", "substrate": "PdCoO2(0001):O"}, "interface": "Pt₃Sn(111) on O-ended PdCoO₂(0001) (delafossite structure)", "metal_structure": "L1₂", "model": "A clean film on a clean face, at 0 K. It is strained to a common cell with at least six of its atoms to a layer, and never to a smaller one or a multiple of that, even where the two lattices match, so it usually meets the face at many different sites. The work of adhesion is the work to part them, or twice the metal's surface energy if that is less. The contact angle follows from it by the Young–Dupré equation.", "method": "r²SCAN+rVV10 with PAW at 450 eV, in the DFT code. The learned potential PET-MAD searched for the face's reconstruction and the film's placing, and DFT relaxed the lowest that it found, with the ceramic's lower half held and the film's outer layers rigid. There is no dipole correction. Each material's crystal and surface energy, and an insulator's band edges, were calculated once beforehand, and aren't among this design's timed runs.", "check_against_measurements": {"summary": "No measurement of wetting was found for these crystals, so the values are unchecked. On insulating oxides and halides, the same method's changes were 0.73 J/m² off, against 0.84 for predicting none.", "properties": {}}, "warnings": ["This face's ending names its highest atoms, or an ionic crystal's highest cation, which needn't make up its whole outer plane.", "The film is perfectly ordered, and none of its elements is let gather at a face. Its contact angle is only formal."], "caution": "Some of these results are doubtful; see the notes after them.", "work_of_adhesion_J_per_m2": 2.74, "work_to_part_J_per_m2": 2.74, "work_to_part_before_sides_relax_J_per_m2": 3.17, "work_to_part_by_PET_MAD_J_per_m2": 1.82, "given_back_as_sides_relax_J_per_m2": {"film": 0.26, "ceramic": 0.17}, "contact_angle_degrees": 53, "metal_surface_energy_J_per_m2": 1.71, "ceramic_surface_energy_mean_of_both_faces_J_per_m2": 2.5, "first_layer_above_highest_ceramic_atom_angstrom": 2.1, "first_layer_to_nearest_ceramic_atom": {"Pt–Pd": {"least_angstrom": 6.18, "mean_angstrom": 6.24, "film_atoms": 9, "film_atoms_near_the_least": 9, "near_means_within_angstrom": 0.35}, "Pt–O": {"least_angstrom": 2.08, "mean_angstrom": 2.13, "film_atoms": 9, "film_atoms_near_the_least": 9, "near_means_within_angstrom": 0.35}, "Pt–Co": {"least_angstrom": 3.41, "mean_angstrom": 3.46, "film_atoms": 9, "film_atoms_near_the_least": 9, "near_means_within_angstrom": 0.35}, "Sn–Pd": {"least_angstrom": 6.23, "mean_angstrom": 6.23, "film_atoms": 3, "film_atoms_near_the_least": 3, "near_means_within_angstrom": 0.35}, "Sn–O": {"least_angstrom": 2.11, "mean_angstrom": 2.11, "film_atoms": 3, "film_atoms_near_the_least": 3, "near_means_within_angstrom": 0.35}, "Sn–Co": {"least_angstrom": 3.45, "mean_angstrom": 3.45, "film_atoms": 3, "film_atoms_near_the_least": 3, "near_means_within_angstrom": 0.35}}, "in_the_top_angstrom_of_a_cell_of_the_bare_face": "1 O and 1 Co", "area_angstrom2": 89.1, "film_principal_strains": [0.033, 0.0329], "angle_as_laid_between_film_shortest_in_plane_bond_and_face_shortest_repeat_degrees": 16.1, "k_mesh": [3, 3, 1], "crystals": ["PdCoO₂ is indexed in R-3m, with a = 2.814 Å, c = 17.721 Å, as DFT relaxed it. It started from the Materials Project's entry mp-18919, which PET-MAD relaxed first.", "Pt₃Sn is indexed in Pm-3m, with a = 4.010 Å, as DFT relaxed it. It started from the Crystallography Open Database's entry 1523555, which PET-MAD relaxed first."], "registry": "Every atom of the first layer ends atop one O of the ceramic, within 0.13 Å sideways.", "structure_relaxed_by_PET_MAD": {"cell_angstrom": [[-9.848, 2.437, 0.0], [2.814, -9.747, 0.0], [0.0, 0.0, 29.996]], "elements": ["Pd", "Pd", "Pd", "Pd", "Pd", "Pd", "Pd", "Pd", "Pd", "Pd", "Pd", "Pd", "Pd", "O", "O", "O", "O", "O", "O", "O", "O", "O", "O", "O", "O", "O", "Co", "Co", "Co", "Co", "Co", "Co", "Co", "Co", "Co", "Co", "Co", "Co", "Co", "O", "O", "O", "O", "O", "O", "O", "O", "O", "O", "O", "O", "O", "Pd", "Pd", "Pd", "Pd", "Pd", "Pd", "Pd", "Pd", "Pd", "Pd", "Pd", "Pd", "Pd", "O", "O", "O", "O", "O", "O", "O", "O", "O", "O", "O", "O", "O", "Co", "Co", "Co", "Co", "Co", "Co", "Co", "Co", "Co", "Co", "Co", "Co", "Co", "O", "O", "O", "O", "O", "O", "O", "O", "O", "O", "O", "O", "O", "Pt", "Pt", "Pt", "Pt", "Pt", "Pt", "Pt", "Pt", "Pt", "Sn", "Sn", "Sn", "Pt", "Pt", "Pt", "Pt", "Pt", "Pt", "Pt", "Pt", "Pt", "Sn", "Sn", "Sn", "Pt", "Pt", "Pt", "Pt", "Pt", "Pt", "Pt", "Pt", "Pt", "Sn", "Sn", "Sn", "Pt", "Pt", "Pt", "Pt", "Pt", "Pt", "Pt", "Pt", "Pt", "Sn", "Sn", "Sn"], "positions_angstrom": [[-2.811, -6.494, 5.5], [-4.218, -4.057, 5.5], [-5.625, -1.62, 5.5], [-7.032, 0.816, 5.5], [0.003, -6.494, 5.5], [-1.404, -4.057, 5.5], [-2.811, -1.62, 5.5], [-4.218, 0.816, 5.5], [-7.032, -4.057, 5.5], [-8.438, -1.62, 5.5], [0.003, -1.62, 5.5], [1.41, -8.931, 5.5], [-5.625, -6.494, 5.5], [-2.813, -6.498, 7.548], [-4.22, -4.061, 7.548], [-5.627, -1.624, 7.548], [-7.034, 0.813, 7.548], [0.001, -6.498, 7.548], [-1.406, -4.061, 7.548], [-2.813, -1.624, 7.548], [-4.22, 0.813, 7.548], [-7.034, -4.061, 7.548], [-8.441, -1.624, 7.548], [0.0, -1.624, 7.548], [1.407, -8.934, 7.548], [-5.627, -6.498, 7.548], [-4.22, -7.31, 8.507], [-5.627, -4.873, 8.507], [-7.034, -2.436, 8.507], [-8.441, 0.0, 8.507], [-1.406, -7.31, 8.507], [-2.813, -4.873, 8.507], [-4.22, -2.436, 8.507], [-5.627, 0.0, 8.507], [1.407, -7.31, 8.507], [0.0, -4.873, 8.507], [-1.406, -2.436, 8.507], [-2.813, 0.0, 8.507], [-7.034, -7.31, 8.507], [-4.22, -5.686, 9.472], [-5.627, -3.249, 9.472], [-7.034, -0.812, 9.472], [-8.441, 1.624, 9.472], [-1.407, -5.686, 9.472], [-2.814, -3.249, 9.472], [-4.221, -0.812, 9.472], [-2.814, -8.123, 9.472], [1.407, -5.686, 9.472], [0.0, -3.249, 9.472], [-1.407, -0.812, 9.472], [0.0, -8.123, 9.472], [-7.034, -5.686, 9.472], [-4.224, -5.686, 11.465], [-5.627, -3.249, 11.465], [-7.035, -0.81, 11.466], [-8.441, 1.623, 11.469], [-1.408, -5.685, 11.463], [-2.81, -3.249, 11.466], [-4.218, -0.816, 11.465], [-2.813, -8.124, 11.463], [1.41, -5.682, 11.465], [-0.001, -3.247, 11.469], [-1.404, -0.812, 11.469], [0.002, -8.122, 11.463], [-7.035, -5.688, 11.467], [-4.225, -5.685, 13.454], [-5.625, -3.248, 13.456], [-7.036, -0.807, 13.462], [-8.443, 1.62, 13.466], [-1.406, -5.679, 13.451], [-2.808, -3.247, 13.462], [-4.215, -0.815, 13.452], [-2.816, -8.124, 13.451], [1.411, -5.678, 13.453], [-0.002, -3.242, 13.466], [-1.398, -0.81, 13.466], [0.007, -8.123, 13.451], [-7.034, -5.688, 13.463], [-2.794, -6.501, 14.411], [-4.218, -4.066, 14.416], [-5.622, -1.619, 14.414], [-7.03, 0.81, 14.422], [-0.012, -6.51, 14.41], [-1.411, -4.06, 14.422], [-2.813, -1.625, 14.414], [-4.225, 0.833, 14.41], [-7.038, -4.058, 14.416], [-8.438, -1.622, 14.414], [0.001, -1.623, 14.437], [1.411, -8.928, 14.423], [-5.628, -6.496, 14.416], [-4.203, -7.304, 15.375], [-5.631, -4.869, 15.363], [-7.027, -2.43, 15.362], [-8.433, -0.002, 15.399], [-1.405, -7.308, 15.356], [-2.807, -4.883, 15.395], [-4.217, -2.44, 15.362], [-5.618, 0.011, 15.394], [1.398, -7.306, 15.395], [-0.002, -4.887, 15.374], [-1.412, -2.439, 15.397], [-2.824, 0.014, 15.375], [-7.032, -7.3, 15.399], [-7.019, -2.461, 17.444], [-6.861, -7.336, 17.513], [-12.601, -2.422, 17.573], [-5.598, -4.85, 17.446], [-11.312, 0.164, 17.508], [-12.697, -7.27, 17.567], [-14.089, 0.012, 17.444], [-8.547, -0.13, 17.511], [-8.45, -4.92, 17.572], [-9.875, -2.534, 17.508], [-12.721, 2.519, 17.506], [-4.109, -7.287, 17.51], [-9.388, -0.838, 19.924], [-10.926, -6.546, 19.881], [-5.158, -4.872, 19.97], [-9.946, -3.767, 19.882], [-14.275, 0.379, 19.974], [-5.798, -7.732, 19.916], [-7.232, -2.829, 19.971], [-11.475, 1.259, 19.919], [-12.831, -4.306, 19.878], [-12.174, -1.503, 19.939], [-6.64, -0.064, 19.943], [-7.843, -5.738, 19.938], [-8.417, -4.066, 22.181], [-12.638, -0.005, 22.181], [-4.196, -8.127, 22.181], [-7.714, -1.223, 22.181], [-9.12, -6.909, 22.181], [-13.341, -2.848, 22.181], [-10.527, -2.035, 22.181], [-14.748, 2.026, 22.181], [-6.307, -6.097, 22.181], [-5.603, -3.254, 22.181], [-9.824, 0.808, 22.181], [-11.231, -4.878, 22.181], [-6.072, -1.629, 24.496], [-7.479, -7.315, 24.496], [-11.7, -3.254, 24.496], [-6.776, -4.472, 24.496], [-10.996, -0.411, 24.496], [-12.403, -6.097, 24.496], [-13.81, -1.223, 24.496], [-8.182, 0.401, 24.496], [-9.589, -5.284, 24.496], [-8.886, -2.441, 24.496], [-13.106, 1.62, 24.496], [-4.665, -6.503, 24.496]]}, "structure_relaxed_by_DFT": {"cell_angstrom": [[-9.848, 2.437, 0.0], [2.814, -9.747, 0.0], [0.0, 0.0, 29.996]], "elements": ["Pd", "Pd", "Pd", "Pd", "Pd", "Pd", "Pd", "Pd", "Pd", "Pd", "Pd", "Pd", "Pd", "O", "O", "O", "O", "O", "O", "O", "O", "O", "O", "O", "O", "O", "Co", "Co", "Co", "Co", "Co", "Co", "Co", "Co", "Co", "Co", "Co", "Co", "Co", "O", "O", "O", "O", "O", "O", "O", "O", "O", "O", "O", "O", "O", "Pd", "Pd", "Pd", "Pd", "Pd", "Pd", "Pd", "Pd", "Pd", "Pd", "Pd", "Pd", "Pd", "O", "O", "O", "O", "O", "O", "O", "O", "O", "O", "O", "O", "O", "Co", "Co", "Co", "Co", "Co", "Co", "Co", "Co", "Co", "Co", "Co", "Co", "Co", "O", "O", "O", "O", "O", "O", "O", "O", "O", "O", "O", "O", "O", "Pt", "Pt", "Pt", "Pt", "Pt", "Pt", "Pt", "Pt", "Pt", "Sn", "Sn", "Sn", "Pt", "Pt", "Pt", "Pt", "Pt", "Pt", "Pt", "Pt", "Pt", "Sn", "Sn", "Sn", "Pt", "Pt", "Pt", "Pt", "Pt", "Pt", "Pt", "Pt", "Pt", "Sn", "Sn", "Sn", "Pt", "Pt", "Pt", "Pt", "Pt", "Pt", "Pt", "Pt", "Pt", "Sn", "Sn", "Sn"], "positions_angstrom": [[-2.811, -6.494, 5.5], [-4.218, -4.057, 5.5], [-5.625, -1.62, 5.5], [-7.032, 0.816, 5.5], [0.003, -6.494, 5.5], [-1.404, -4.057, 5.5], [-2.811, -1.62, 5.5], [-4.218, 0.816, 5.5], [-7.032, -4.057, 5.5], [-8.438, -1.62, 5.5], [0.003, -1.62, 5.5], [1.41, -8.931, 5.5], [-5.625, -6.494, 5.5], [-2.813, -6.498, 7.548], [-4.22, -4.061, 7.548], [-5.627, -1.624, 7.548], [-7.034, 0.813, 7.548], [0.001, -6.498, 7.548], [-1.406, -4.061, 7.548], [-2.813, -1.624, 7.548], [-4.22, 0.813, 7.548], [-7.034, -4.061, 7.548], [-8.441, -1.624, 7.548], [0.0, -1.624, 7.548], [1.407, -8.934, 7.548], [-5.627, -6.498, 7.548], [-4.22, -7.31, 8.507], [-5.627, -4.873, 8.507], [-7.034, -2.436, 8.507], [-8.441, 0.0, 8.507], [-1.406, -7.31, 8.507], [-2.813, -4.873, 8.507], [-4.22, -2.436, 8.507], [-5.627, 0.0, 8.507], [1.407, -7.31, 8.507], [0.0, -4.873, 8.507], [-1.406, -2.436, 8.507], [-2.813, 0.0, 8.507], [-7.034, -7.31, 8.507], [-4.22, -5.686, 9.472], [-5.627, -3.249, 9.472], [-7.034, -0.812, 9.472], [-8.441, 1.624, 9.472], [-1.407, -5.686, 9.472], [-2.814, -3.249, 9.472], [-4.221, -0.812, 9.472], [-2.814, -8.123, 9.472], [1.407, -5.686, 9.472], [0.0, -3.249, 9.472], [-1.407, -0.812, 9.472], [0.0, -8.123, 9.472], [-7.034, -5.686, 9.472], [-4.223, -5.686, 11.465], [-5.625, -3.248, 11.463], [-7.034, -0.808, 11.464], [-8.441, 1.623, 11.469], [-1.407, -5.684, 11.461], [-2.808, -3.248, 11.464], [-4.214, -0.814, 11.465], [-2.81, -8.123, 11.461], [1.411, -5.679, 11.465], [0.001, -3.244, 11.469], [-1.4, -0.812, 11.469], [0.004, -8.119, 11.461], [-7.033, -5.687, 11.464], [-4.22, -5.69, 13.454], [-5.623, -3.246, 13.45], [-7.032, -0.804, 13.456], [-8.441, 1.62, 13.466], [-1.404, -5.681, 13.448], [-2.804, -3.247, 13.456], [-4.208, -0.81, 13.453], [-2.809, -8.122, 13.448], [1.408, -5.677, 13.453], [0.0, -3.238, 13.466], [-1.393, -0.809, 13.466], [0.008, -8.119, 13.448], [-7.032, -5.687, 13.457], [-2.787, -6.502, 14.408], [-4.215, -4.065, 14.412], [-5.617, -1.618, 14.412], [-7.024, 0.808, 14.416], [-0.011, -6.511, 14.408], [-1.41, -4.06, 14.416], [-2.807, -1.629, 14.413], [-4.221, 0.837, 14.407], [-7.036, -4.056, 14.413], [-8.43, -1.617, 14.413], [0.005, -1.622, 14.442], [1.416, -8.924, 14.416], [-5.629, -6.493, 14.414], [-4.203, -7.311, 15.383], [-5.633, -4.869, 15.358], [-7.022, -2.426, 15.357], [-8.417, 0.003, 15.4], [-1.402, -7.307, 15.375], [-2.805, -4.878, 15.392], [-4.212, -2.444, 15.357], [-5.617, 0.01, 15.391], [1.404, -7.307, 15.393], [-0.004, -4.879, 15.383], [-1.411, -2.45, 15.4], [-2.812, 0.015, 15.382], [-7.038, -7.291, 15.402], [-7.009, -2.477, 17.44], [-6.912, -7.318, 17.526], [-12.592, -2.446, 17.56], [-5.59, -4.836, 17.441], [-11.298, 0.109, 17.521], [-12.674, -7.248, 17.558], [-14.106, 0.01, 17.441], [-8.5, -0.093, 17.523], [-8.476, -4.917, 17.56], [-9.865, -2.514, 17.489], [-12.71, 2.499, 17.488], [-4.13, -7.288, 17.49], [-9.399, -0.846, 19.894], [-10.899, -6.545, 19.862], [-5.168, -4.887, 19.954], [-9.956, -3.748, 19.861], [-14.258, 0.383, 19.956], [-5.789, -7.739, 19.89], [-7.244, -2.812, 19.955], [-11.479, 1.268, 19.892], [-12.848, -4.33, 19.859], [-12.185, -1.529, 19.944], [-6.621, -0.063, 19.945], [-7.858, -5.724, 19.941], [-8.42, -4.064, 22.148], [-12.64, -0.003, 22.148], [-4.199, -8.125, 22.148], [-7.716, -1.221, 22.148], [-9.123, -6.907, 22.148], [-13.344, -2.846, 22.148], [-10.53, -2.033, 22.148], [-14.751, 2.028, 22.148], [-6.31, -6.095, 22.148], [-5.606, -3.252, 22.148], [-9.827, 0.81, 22.148], [-11.234, -4.876, 22.148], [-6.075, -1.627, 24.463], [-7.482, -7.313, 24.463], [-11.702, -3.252, 24.463], [-6.778, -4.47, 24.463], [-10.999, -0.409, 24.463], [-12.406, -6.095, 24.463], [-13.813, -1.221, 24.463], [-8.185, 0.403, 24.463], [-9.592, -5.282, 24.463], [-8.889, -2.439, 24.463], [-13.109, 1.622, 24.463], [-4.668, -6.501, 24.463]]}, "notes_on_the_results": {"known_limit": "The work to part is the strained film's, while the metal's surface energy is the unstrained one. The contact angle, the cap on the work of adhesion and any interface energy therefore mix the two, and may be biased where the strain changes the film's area by over 5%, as it does in this cell. The size of that bias wasn't calculated. There is no Hubbard U, and no spin unless the metal is a magnet, so the oxide's metal ions at the cut face may be poorly described. ", "warnings": ["The first layer's atoms have moved sideways against one another by 1.0 Å in rms, so that layer has turned or rearranged under the rest of the film, and the results are for that structure. In PET-MAD this placing takes 1.82 J/m² to part, against a median of 1.77 for all 16.", "Relaxed from where they part, the two sides would give 2.88 J/m². The work to part is less, since a side lies lower when it's relaxed as it was first made."]}, "run_times": ["search of a film's placings with PET-MAD (152 atoms): 120 s on 16 vCPUs (Intel Xeon).", "r²SCAN+rVV10 relaxation of a slab, 5 runs (48 to 152 atoms): 63 to 576 s each on 16 vCPUs (AMD EPYC)."]}